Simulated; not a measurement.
{"material": "amorphous SiO₂/largely crystalline HfO₂ with an oxide layer of 75% Ge and 25% Pm", "family": "dipole layers between amorphous silica and largely crystalline hafnia", "design": {"dopant": "Ge", "codopant": "Pm", "share": 25}, "added_cations_1e14_per_cm2": {"Ge": 5.44, "Pm": 1.81}, "method": "Learned potentials made this structure. NEP89 quenched the two films, and PET-MAD relaxed them, and then, with every mass set to 25 u, melted the middle of the stack at 5000 K, held it at 3200 K for 4.5 ps, cooled it to 1400 K in 9 ps and then to 100 K, and relaxed it. r²SCAN in our DFT code at 500 eV (PAW, Γ point, dipole correction) then relaxed it for up to 12 steps, towards 0.12 eV/Å. Atoms tagged 0 stayed where the potentials put them, and those tagged 2 moved as one body. The undoped stacks' and crystalline oxides' values were calculated beforehand in our DFT code, with the same PAW files. A threshold shift is the vacuum step of a blank, which is the same stack with a layer of HfO₂, less this stack's. The learned potential is poor for open 4f shells, so it melted La in place of Pm, and only the DFT relaxation tells the two apart. There Pm is trivalent, with its 4f electrons held in the core, so their levels are left out of the gap.", "check_against_measurements": "This method missed its check: for six elements, differences between mean shifts were 0.32 V off, where 0.25 was allowed and predicting no change gives 0.44. That supports a large change's direction, and not its size. The other quantities are unchecked. No measured shift was compared for Ge. No measured shift was compared for Pm.", "limits": "There is no silicon channel, gate metal or fixed charge, and the layer was put at the interface by hand. The potentials have no explicit long-range electrostatics. PET-MAD's energies favour large dipoles more than r²SCAN's do, so it probably exaggerates differences between layers. The slab's free faces can set its gap. The melt's height is fixed by an assumed volume for each oxide, which the added thickness mostly repeats.", "note": "This is one small glass. Its step scatters from glass to glass by 0.6 to 1.2 V, depending on the layer, so only the mean of many is a prediction. A state's shares are as our DFT code divides it among the atoms, and another division would give other shares.", "caution": "Some of these results are doubtful; see the notes after them.", "zero_of_the_shifts": "The blank only adds HfO₂ to HfO₂, which should shift nothing, yet its vacuum step lies 0.26 ± 0.05 V from that of the stack with no layer, for an unknown cause. So the zero of these shifts is unsure by about that much, and those from the blank were mostly more negative than the measured ones. This layer's mean shift is negative from the blank and positive from the stack with no layer, so the calculation doesn't show which way it moves a threshold.", "threshold_shift_of_all_cells_V": {"mean": -0.128, "standard_error": 0.075, "cells": 126, "mean_from_the_stack_with_no_layer": 0.147}, "r2SCAN": {"vacuum_step_hafnia_less_silica_eV": -3.461, "slab_gap_eV": 2.539, "highest_filled_state_shares": {"O": 0.95, "Si": 0.05, "Hf": 0.0, "Ge": 0.0, "Pm": 0.0}, "lowest_empty_state_shares": {"O": 0.52, "Si": 0.01, "Hf": 0.28, "Ge": 0.18, "Pm": 0.01}, "threshold_shift_V": 2.122, "largest_force_left_eV_per_angstrom": 0.461, "dopants": {"Ge": {"effective_coordination_number": 4.11, "oxygen_bond_angstrom": 1.762, "share_of_its_oxygens_on_Si": 0.24, "share_of_its_oxygens_on_Hf": 0.57}, "Pm": {"effective_coordination_number": 5.77, "oxygen_bond_angstrom": 2.402, "share_of_its_oxygens_on_Si": 0.14, "share_of_its_oxygens_on_Hf": 0.71}}, "Si_O_Si_bridges": 44, "oxygens_on_one_Si": 9, "O_O_bonds": 0}, "structure_from_the_learned_potentials": {"cell_angstrom": [10.5, 10.5, 30.0], "elements": "O Si O O O O Si O O O Si O O O Si O O Si O Si O Si O O O Si O Si Si O Si Si O O O O Si O O O O O Si O O O O O Si Si Si Si O O O O O O O O Si O O Si Si Si O O Si O Si O Hf O O O Hf Hf Hf O O O Hf Hf O O O Hf Hf O O Hf O O O O Hf O O Hf Hf Hf O O O O O O Hf O Hf O O O O O Hf O Hf Hf O Hf O Hf O O O O O O Hf O Hf O O O O O Hf Hf O O O O O O O Ge Ge Ge O Pm Pm O Ge O O Ge O O O O O O Ge O O", "tags": "10101111011001011011101010001011110111000010000100101010010000010110110022222221112212211212111112211222112221112121212121212121221122121211121111111111111111111111111", "positions_angstrom": [[3.684, 3.12, 15.875], [9.276, 6.598, 9.185], [1.209, 10.086, 10.381], [2.996, 5.014, 5.468], [7.993, 1.941, 11.926], [9.206, 8.969, 14.758], [7.083, 5.938, 11.261], [0.152, 10.143, 12.76], [1.563, 6.036, 7.199], [8.509, 6.236, 10.55], [0.026, 0.312, 11.27], [9.256, 2.443, 7.752], [2.486, 1.594, 9.192], [4.654, 10.24, 15.668], [8.118, 1.306, 7.641], [9.081, 0.232, 10.579], [2.966, 4.038, 13.563], [5.619, 5.34, 8.739], [5.851, 1.47, 11.044], [2.652, 0.281, 10.142], [4.089, 3.369, 11.315], [3.418, 9.474, 7.722], [1.643, 4.332, 11.275], [8.483, 7.932, 8.666], [4.515, 1.944, 13.474], [4.455, 5.193, 6.17], [5.246, 6.572, 5.808], [1.819, 4.564, 6.535], [3.352, 2.654, 14.344], [4.248, 5.209, 7.828], [4.533, 1.862, 11.792], [0.475, 3.379, 10.708], [2.094, 7.937, 12.82], [8.388, 3.446, 14.071], [0.328, 7.123, 9.131], [4.553, 8.485, 11.878], [5.998, 9.545, 15.213], [9.631, 3.918, 11.51], [0.644, 3.569, 9.039], [4.739, 2.2, 7.885], [10.146, 8.079, 6.757], [4.772, 8.794, 7.146], [6.15, 8.771, 12.128], [6.522, 4.073, 8.22], [7.016, 1.912, 6.607], [3.622, 9.763, 9.324], [6.17, 6.789, 8.266], [6.885, 9.769, 11.137], [5.922, 2.996, 7.128], [5.887, 7.631, 6.893], [7.437, 0.835, 10.704], [8.675, 8.676, 7.241], [1.849, 2.334, 20.408], [8.685, 10.321, 7.29], [0.58, 1.87, 11.263], [0.257, 4.085, 6.432], [2.465, 3.141, 7.056], [6.768, 7.253, 12.147], [2.119, 8.528, 7.575], [7.323, 1.287, 9.056], [10.026, 3.853, 7.885], [3.101, 0.407, 6.989], [5.366, 3.873, 5.868], [3.577, 7.401, 12.588], [0.922, 7.451, 7.638], [8.321, 3.43, 12.366], [5.816, 5.511, 10.321], [9.201, 5.213, 8.286], [3.077, 4.435, 11.972], [3.578, 5.963, 11.849], [3.167, 1.871, 7.737], [7.318, 8.254, 6.403], [9.798, 2.466, 23.003], [8.443, 9.47, 24.463], [3.192, 5.965, 24.473], [8.442, 5.965, 24.465], [9.811, 5.964, 22.996], [7.141, 4.213, 24.102], [9.81, 9.467, 22.994], [4.401, 5.803, 20.816], [1.63, 9.243, 15.614], [4.446, 7.298, 18.889], [1.896, 7.715, 24.103], [7.148, 7.716, 24.094], [1.597, 7.891, 19.113], [8.384, 0.73, 22.513], [5.993, 2.468, 24.531], [0.168, 9.472, 18.961], [8.174, 7.785, 20.367], [3.134, 4.208, 22.522], [9.472, 2.582, 20.899], [1.888, 0.718, 24.11], [7.153, 2.297, 19.733], [4.206, 7.161, 14.085], [9.602, 9.534, 17.235], [6.748, 3.032, 16.617], [3.146, 7.564, 20.401], [0.74, 2.466, 24.532], [5.663, 4.213, 22.718], [2.673, 4.392, 17.03], [0.287, 2.605, 19.178], [4.558, 5.966, 23.0], [0.415, 4.213, 22.72], [6.003, 5.971, 24.523], [7.26, 10.241, 16.043], [1.936, 10.467, 18.967], [3.147, 7.718, 22.519], [5.662, 0.72, 22.718], [4.546, 2.467, 23.01], [9.756, 9.416, 20.794], [3.359, 0.814, 20.228], [7.059, 7.208, 18.643], [6.004, 9.464, 24.524], [1.867, 5.92, 20.705], [5.673, 7.717, 22.706], [9.58, 7.59, 18.827], [7.141, 0.718, 24.102], [4.565, 1.062, 18.623], [4.558, 9.467, 23.002], [0.686, 8.671, 13.989], [3.184, 2.469, 24.491], [0.43, 6.016, 19.272], [8.385, 4.207, 22.514], [5.688, 2.729, 18.337], [0.751, 5.969, 24.527], [0.915, 5.878, 17.117], [3.192, 9.469, 24.474], [4.37, 2.556, 20.87], [0.414, 0.72, 22.719], [3.133, 0.729, 22.524], [3.027, 4.111, 20.418], [10.451, 6.727, 14.574], [1.89, 4.213, 24.109], [8.435, 2.468, 24.482], [1.611, 4.314, 18.881], [0.425, 7.716, 22.71], [9.543, 5.952, 20.841], [8.398, 7.718, 22.509], [8.247, 0.732, 20.425], [8.117, 4.284, 20.384], [7.242, 9.563, 20.231], [0.75, 9.463, 24.526], [3.998, 3.916, 18.52], [1.199, 2.316, 17.316], [7.006, 6.129, 20.87], [6.422, 4.588, 19.061], [3.346, 0.781, 11.512], [7.523, 4.072, 15.452], [0.014, 5.431, 15.658], [5.054, 6.486, 15.388], [5.936, 7.978, 15.959], [3.264, 9.323, 17.087], [8.272, 7.511, 16.706], [3.811, 5.95, 16.478], [0.773, 2.162, 15.628], [6.451, 5.466, 15.157], [6.316, 9.353, 13.666], [9.014, 10.347, 15.771], [0.905, 3.949, 15.352], [8.84, 5.084, 16.218], [2.022, 1.653, 14.539], [9.558, 4.276, 18.952], [9.689, 1.436, 15.516], [7.238, 4.625, 12.188], [5.774, 6.219, 19.502], [3.94, 9.445, 20.82], [9.717, 0.87, 19.018]]}, "structure_after_r2SCAN": {"cell_angstrom": [10.5, 10.5, 30.0], "elements": "O Si O O O O Si O O O Si O O O Si O O Si O Si O Si O O O Si O Si Si O Si Si O O O O Si O O O O O Si O O O O O Si Si Si Si O O O O O O O O Si O O Si Si Si O O Si O Si O Hf O O O Hf Hf Hf O O O Hf Hf O O O Hf Hf O O Hf O O O O Hf O O Hf Hf Hf O O O O O O Hf O Hf O O O O O Hf O Hf Hf O Hf O Hf O O O O O O Hf O Hf O O O O O Hf Hf O O O O O O O Ge Ge Ge O Pm Pm O Ge O O Ge O O O O O O Ge O O", "tags": "10101111011001011011101010001011110111000010000100101010010000010110110022222221112212211212111112211222112221112121212121212121221122121211121111111111111111111111111", "positions_angstrom": [[4.045, 2.996, 15.671], [9.276, 6.598, 9.185], [1.213, 10.069, 10.389], [2.996, 5.014, 5.468], [7.914, 1.946, 11.852], [9.295, 9.167, 14.735], [7.083, 5.938, 11.232], [0.289, 10.192, 12.804], [1.563, 6.036, 7.199], [8.518, 6.236, 10.553], [0.052, 0.308, 11.282], [9.256, 2.443, 7.752], [2.486, 1.594, 9.192], [4.621, 10.224, 15.28], [8.118, 1.306, 7.641], [9.087, 0.194, 10.667], [3.222, 4.101, 13.532], [5.619, 5.34, 8.739], [5.828, 1.389, 10.91], [2.647, 0.275, 10.126], [4.084, 3.391, 11.203], [3.418, 9.474, 7.722], [1.614, 4.276, 11.362], [8.483, 7.932, 8.666], [4.722, 1.94, 13.29], [4.455, 5.193, 6.17], [5.246, 6.572, 5.808], [1.819, 4.564, 6.535], [3.581, 2.622, 14.168], [4.248, 5.209, 7.828], [4.552, 1.87, 11.639], [0.474, 3.36, 10.681], [2.296, 8.078, 13.144], [8.507, 3.419, 13.926], [0.328, 7.123, 9.131], [4.542, 8.501, 11.692], [6.081, 9.759, 14.871], [9.581, 3.902, 11.359], [0.644, 3.569, 9.039], [4.739, 2.2, 7.885], [10.146, 8.079, 6.757], [4.772, 8.794, 7.146], [6.148, 8.776, 11.897], [6.522, 4.073, 8.22], [7.016, 1.912, 6.607], [3.622, 9.763, 9.324], [6.17, 6.789, 8.266], [6.871, 9.695, 10.838], [5.922, 2.996, 7.128], [5.887, 7.631, 6.893], [7.424, 0.796, 10.639], [8.675, 8.676, 7.241], [2.461, 2.438, 19.999], [8.685, 10.321, 7.29], [0.572, 1.864, 11.274], [0.257, 4.085, 6.432], [2.465, 3.141, 7.056], [6.765, 7.271, 12.086], [2.119, 8.528, 7.575], [7.323, 1.287, 9.056], [10.026, 3.853, 7.885], [3.101, 0.407, 6.989], [5.366, 3.873, 5.868], [3.656, 7.44, 12.531], [0.922, 7.451, 7.638], [8.313, 3.422, 12.257], [5.801, 5.509, 10.324], [9.201, 5.213, 8.286], [3.102, 4.46, 11.916], [3.437, 6.038, 11.758], [3.167, 1.871, 7.737], [7.318, 8.254, 6.403], [10.467, 2.557, 22.545], [9.112, 9.561, 24.006], [3.861, 6.057, 24.016], [9.111, 6.056, 24.007], [10.479, 6.056, 22.539], [7.81, 4.304, 23.645], [10.479, 9.558, 22.537], [5.016, 5.914, 20.398], [1.485, 9.347, 16.148], [5.025, 7.43, 18.504], [2.565, 7.807, 23.646], [7.816, 7.808, 23.637], [2.19, 7.964, 18.622], [9.053, 0.821, 22.056], [6.662, 2.559, 24.074], [0.699, 9.536, 18.1], [8.819, 7.915, 19.888], [3.803, 4.299, 22.065], [10.118, 2.632, 20.46], [2.557, 0.809, 23.653], [7.812, 2.342, 19.37], [4.557, 7.112, 13.852], [9.243, 9.761, 17.225], [7.064, 3.134, 16.429], [3.691, 7.65, 19.98], [1.409, 2.557, 24.075], [6.332, 4.305, 22.261], [3.203, 4.416, 16.714], [0.869, 2.734, 18.769], [5.227, 6.057, 22.543], [1.083, 4.305, 22.262], [6.671, 6.062, 24.065], [7.198, 10.74, 15.568], [2.516, 10.549, 18.546], [3.816, 7.809, 22.061], [6.331, 0.811, 22.261], [5.215, 2.558, 22.552], [10.361, 9.492, 20.217], [3.891, 0.875, 19.822], [7.6, 7.329, 18.274], [6.672, 9.556, 24.067], [2.462, 6.032, 20.295], [6.342, 7.809, 22.249], [10.174, 7.635, 18.201], [7.81, 0.81, 23.644], [5.107, 1.004, 18.237], [5.226, 9.559, 22.545], [0.825, 8.88, 14.157], [3.853, 2.56, 24.034], [1.006, 6.14, 18.813], [9.054, 4.298, 22.057], [6.183, 2.736, 18.176], [1.42, 6.061, 24.07], [1.452, 5.706, 16.596], [3.861, 9.56, 24.017], [5.034, 2.635, 20.379], [1.083, 0.812, 22.262], [3.802, 0.821, 22.066], [3.612, 4.212, 20.007], [10.506, 6.965, 14.604], [2.558, 4.304, 23.652], [9.104, 2.559, 24.025], [2.178, 4.426, 18.548], [1.094, 7.808, 22.252], [10.194, 6.115, 20.394], [9.067, 7.809, 22.052], [8.974, 0.714, 19.938], [8.694, 4.36, 19.956], [7.811, 9.646, 19.981], [1.419, 9.554, 24.068], [4.549, 3.988, 18.18], [1.507, 2.796, 16.778], [7.656, 6.236, 20.476], [6.969, 4.659, 18.744], [3.328, 0.804, 11.492], [7.84, 4.188, 15.309], [0.292, 5.417, 15.304], [5.461, 6.655, 15.179], [6.254, 8.223, 15.695], [3.795, 9.337, 17.044], [8.608, 7.523, 16.253], [4.301, 6.025, 16.279], [0.888, 2.371, 15.186], [6.94, 5.734, 15.102], [6.39, 9.499, 13.35], [8.931, 10.576, 15.693], [0.665, 3.962, 14.451], [9.187, 5.129, 16.065], [2.188, 1.704, 14.27], [10.124, 4.387, 18.564], [9.895, 1.501, 15.438], [7.237, 4.639, 12.181], [6.378, 6.324, 19.139], [4.496, 9.524, 20.383], [10.468, 0.971, 18.501]]}, "notes_on_the_results": {"known_limit": "Where our DFT code holds a lanthanide's 4f shell in the core, it uses pslibrary's PAW files with an added f projector. That projector was set by agreement with VASP, so a repeat in VASP isn't wholly independent. "}, "run_times": ["melt and quench of 2 cells with the learned potential PET-MAD, 64 runs (167 atoms): 2,065 to 4,726 s each on 4 vCPUs (AMD EPYC, Intel Xeon).", "r²SCAN relaxation in our DFT code, 127 runs (167 atoms): 105 to 1,175 s each on 16 vCPUs (AMD EPYC, Intel Xeon).", "HSE06 single point in our DFT code, 4 runs (167 atoms): 451 to 855 s each on 16 vCPUs (AMD EPYC)."]}